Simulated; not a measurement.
{"formula": "CaCu3O4", "space_group": "Cmmm", "property": "relaxed structure and formation energy", "method": {"name": "r²SCAN+U (U = 3 eV on Cu)", "program": "dft", "known_error": "On oxides, oxysalts and halides of mono- and divalent Cu in our tests, each left out of the fit of its elements' energies, it missed measured formation enthalpies by 0.02 eV per atom on average. Its competing phases and elements may have used one too. Put on one zero, their energies agreed within 0.13 meV per atom in nine of ten, but about one magnetic run in fifty ended in another state."}, "notes": ["A learned potential took the relaxation's first steps, and DFT finished it. No distortion of lower symmetry was looked for, except any that an order of spins or orbitals brings, so the crystal may be unstable against one.", "The hull is built from a list of measured and predicted phases of these elements, in the same method. Most of those were relaxed by a learned potential and then loosely by DFT, which in a few left the potential's cell as it was.", "The energies of the metals with a U, and of O₂, F₂ and Cl₂, each have a shift that is fitted to measured formation enthalpies.", "A label such as Cu1 counts that element's sites, in the structure's order.", "The formation energy is relative to fcc Ca, Cu's fitted energy and O₂'s fitted energy.", "A non-collinear magnetic order, of which none was calculated, may be lower.", "Its gap is called direct or indirect in the zone of the magnetic cell, which is twice as large as the crystal's primitive cell and folds its bands.", "In our tests on ten oxides and oxychlorides of divalent Cu, the gap in r²SCAN with a U missed measured ones by 0.4 eV on average, and was from 1.0 too narrow to 0.4 too wide.", "r²SCAN+U can choose the wrong magnetic order, or give one to a crystal that really has none."], "caution": "Some of these results are doubtful; see the notes after them.", "values": {"formation_energy_eV_per_atom": -1.386, "energy_above_hull_meV_per_atom": 60, "band_gap_eV": 1.33, "gap_is_direct": false, "least_direct_gap_eV": 1.79, "density_g_per_cm3": 5.08, "volume_Å3_per_atom": 12.04, "magnetic_order": "antiferromagnetic", "kind_of_order_is_decided_in_this_method": true, "net_moment_μB_per_formula_unit": 0.0, "dimensions_of_bonding": 3, "is_polar": false, "nearest_neighbours_Å": {"Cu–O": 1.92, "Ca–O": 2.5}, "neighbours": {"Ca": "8 O at 2.50 Å [CaO₈ cube]", "Cu1": "4 O at 1.92 Å [CuO₄ square]", "Cu2": "4 O (2 at 1.93 and 2 at 1.94 Å) [CuO₄ square]", "O": "3 Cu (1 at 1.92, 1 at 1.93 and 1 at 1.94 Å) and 2 Ca at 2.50 Å"}, "shortest_distances_of_other_pairs_Å": {"Cu–Cu": 2.71, "Ca–Cu": 3.17, "Ca–Ca": 3.26}, "lowest_mixture_of_other_formulas": [{"formula": "CuO", "space_group": "C2/c", "share_of_atoms": 0.625, "formation_energy_eV_per_atom": -0.813, "structure_is_from": "the Materials Project"}, {"formula": "Ca2CuO3", "space_group": "Immm", "share_of_atoms": 0.375, "formation_energy_eV_per_atom": -2.476, "structure_is_from": "the Materials Project"}], "energy_above_that_mixture_meV_per_atom": 51}, "structure": {"cell": {"a": 5.436, "b": 10.862, "c": 3.262}, "sites": [["Ca", "2a", 0, 0, 0], ["Cu", "2c", 0.5, 0, 0.5], ["Cu", "4j", 0, 0.2509, 0.5], ["O", "8q", 0.2467, 0.1236, 0.5]], "relaxed_in": "r²SCAN+U (U = 3 eV on Cu)", "before_relaxation": {"source": "a calculated one from the Alexandria database", "space_group": "Cmmm", "cell": {"a": 5.467, "b": 10.917, "c": 3.338}, "sites": [["Ca", "2a", 0, 0, 0], ["Cu", "2c", 0.5, 0, 0.5], ["Cu", "4j", 0, 0.2515, 0.5], ["O", "8q", 0.2433, 0.1241, 0.5]]}}, "notes_on_the_results": {"notes": ["The crystal lies 60 meV per atom above another structure of this formula, one from the Materials Project in space group Pm-3n. That structure has a formation energy of −1.446 eV per atom and 10.7 Å³ per atom, and is listed with 16 atoms in its primitive cell. On its own mesh of k-points, that structure's gap is 0.9 eV in r²SCAN+U (a full calculation may find another magnetic order, and a gap that differs by about 1 eV).", "The relaxed crystal is itself among the listed phases, one built by analogy.", "Occupations of the d shells' natural orbitals, out of 1 for each spin, with U = 3 eV on Cu: Cu1, majority 1.00 × 3, 0.98, 0.97 and minority 1.00 × 3, 0.97, 0.44; Cu2, majority 1.00 × 3, 0.98 × 2 and minority 1.00 × 3, 0.97, 0.40.", "The electrons with a U may settle in several states, and this is the lowest that a search found in this cell."]}, "run_times": {"relaxation_and_ground_state": ["The learned potential PET-MAD, first guess at the structure, which DFT may not use (8 atoms): 13 s on 4 vCPUs (AMD EPYC).", "r²SCAN+U single point (8 atoms, 120 k-points, spin-polarised): 20 s on 4 vCPUs (AMD EPYC).", "r²SCAN+U search for the lowest filling of the orbitals, 2 runs (spin-polarised, light settings): 8 s (8 atoms, 32 k-points) and 16 s (16 atoms, 3×3×3 k-mesh) on 4 vCPUs (AMD EPYC).", "r²SCAN+U single point, 22 runs: from 10 s (8 atoms, 120 k-points, spin-polarised) to 20 s (16 atoms, 72 k-points, spin-polarised, light settings) on 4 vCPUs (AMD EPYC), summing to 5.2 min.", "r²SCAN+U single point, 3 runs (16 atoms, spin-polarised): from 9 s (96 k-points, light settings) to 12 s (240 k-points) on 16 vCPUs (AMD EPYC), summing to 30 s.", "r²SCAN+U relaxation (8 atoms, 120 k-points, spin-polarised, 6 steps): 20 s on 4 vCPUs (AMD EPYC).", "r²SCAN+U single point with band energies, 3 runs (16 atoms, 240 k-points, spin-polarised): from 14 s (bands at 35 k-points) to 20 s (bands at 78 k-points) on 16 vCPUs (AMD EPYC), summing to 48 s.", "Together these used 47 vCPU-minutes."]}}